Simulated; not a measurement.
{"formula": "BaTiO3", "space_group": "Amm2", "property": "point defect", "of": {"defect": "F on O's site", "site": ["O", "4e", 0.5, 0.243, 0.2713]}, "method": {"name": "r²SCAN supercell at one k-point, searched from several starting structures in PBEsol, relaxed in VASP, given its energies by single points in our DFT code, corrected for its size, and set against HSE06's band edges, with VASP's changes of energy in a larger supercell of 130 atoms", "program": "VASP 6.6.1 for the supercells' structures, with our DFT code for their energies, our DFT code for the band edges and the permittivity, and pydefect 0.10.1 for the correction", "known_error": "Twenty donors' levels were 0.15 eV from measured ones on average, but the seven deeper than 0.1 eV were 0.4 off and the worst 1.4; formation energies were 0.5 eV off for Schottky and Frenkel pairs, nearly all in halides, and a like calculation of neutral oxygen vacancies was 0.8 eV off; those tests had no larger supercell. All those tests but the oxygen vacancies' had VASP's energies for the supercells, and not our DFT code's. The cells weren't relaxed again in our DFT code, which would usually change the energies only slightly."}, "notes": ["Only the nearest neighbours are listed, so longer bonds may be left out. An element's sites are numbered in the order in which the structure lists them. In such a compound of Ti, HSE06's gap may be too wide as well as too narrow, and the levels' depths err with it. The edges' error also passes into the formation energies of charged states, and of those with a shallow or localised carrier.", "The remaining notes are on the crystal's structure and ground state.", "The gap in r²SCAN is typically 20 to 30% too narrow, by our tests."], "caution": "Some of these results are doubtful; see the notes after them.", "values": {"host_band_gap_eV": 3.75, "stable_charges": [1, 0], "further_charges_may_be_stable": true, "transition_levels": [{"charges": "+1/0", "above_valence_band_eV": null, "below_conduction_band_eV": null}], "formation_energy_with_fermi_level_at_valence_band_top_eV": {"+1": -3.43, "0": null}, "formation_energy_with_fermi_level_in_mid_gap_eV": -1.56, "growth_for_these_energies": {"favours_the_defect": "most", "chemical_potentials_from_elements_at_0_K_eV": {"F": -5.39, "O": -4.83}, "in_equilibrium_with": ["solid BaF₂ from the Materials Project", "solid TiO from the Materials Project"]}, "unpaired_electrons": {"+1": 0, "0": 1}}, "structure": {"cell": {"a": 3.963, "b": 5.716, "c": 5.749}, "sites": [["Ba", "2a", 0, 0, 0], ["Ti", "2b", 0.5, 0, 0.4844], ["O", "2a", 0, 0, 0.5181], ["O", "4e", 0.5, 0.243, 0.2713]], "relaxed_in": "r²SCAN", "starting_structure": "a measured one from the Crystallography Open Database"}, "ground_state": {"method": "r²SCAN", "program": "our DFT code", "energy_above_hull_meV_per_atom": 0, "magnetic_order": "none"}, "notes_on_the_results": {"notes": ["By its imaginary polar vibration the perfect crystal would distort at 0 K, and these numbers are for the undistorted form.", "Charges from +1 to −1 were calculated, in a supercell of 60 atoms whose images lie 9.8 Å apart. There, at one mean-value k-point, away from Γ, VASP relaxed 17 defect structures with PBEsol, and then, with r²SCAN, the best at each charge that the defect held. A relaxation stops, often at its first step in the second functional, once it is predicted to gain under 4 meV more in the first or 8 meV in the second, and that gain is counted. One that runs out of steps may have up to 50 meV left. The size correction (after Kumagai and Oba) uses a static permittivity taken as 22 to over 200 by axis. In our DFT code's perturbation theory with r²SCAN a polar vibration is imaginary, at 74i cm⁻¹, so the crystal has no static permittivity of its own, and that vibration is taken as real and very soft. Each of two sites of O had its own search through the charges. The numbers here are for the site O2, on which the defect costs least in r²SCAN, to within 0.05 eV, at a charge of 0.", "Aligned by the mean electrostatic potential, HSE06's valence-band top lies 0.71 eV below r²SCAN's, and its conduction-band bottom 0.42 eV above r²SCAN's, whose gap is 2.62 eV with the supercell's settings. Unless it is said below, a deep level stays put while those edges move, so its depth changes by that edge's shift.", "The formation energies and levels are from single points in our DFT code with r²SCAN, at the same k-point, on the structures that VASP relaxed: the perfect cell's and the defect's at a charge of +1, and also as the trapped electron distorts it. The elements' energies are our DFT code's too, as the chemical potentials are. The structures, the spins, the orbitals that decide which states count, the changes in the larger supercell and the relaxation that follows a capture are VASP's. So are r²SCAN's own gap and band edges above. Any other structure's energy is VASP's, plus the two codes' difference at the nearest of those charges.", "With r²SCAN, VASP also relaxed the states that are stable or nearly so in a larger supercell, of 130 atoms whose images lie 12.6 Å apart, and corrected them likewise. That changed their energies by +0.02 eV at +1 and −0.08 eV at 0 with the electron trapped. The results include those changes, while the structures, the relaxation that follows a capture and any other state's energy are the first cell's. Counting from the valence-band top, the first cell alone gave (+1/0) at 3.55 eV. Not all of that is settled.", "It isn't known whether the defect can turn negative.", "At a charge of +1, it has 2 Ti at 2.20 to 2.23 Å and 4 Ba at 2.78 to 2.87 Å, where O had 2 Ti at 1.85 to 2.21 Å and 4 Ba at 2.80 to 2.88 Å. At a charge of 0 the defect has the localised electron. 50% of its orbital is on one Ti, with 24% in all on three more Ti nearby. The first Ti's 6 bonds to O, of 1.85 to 2.18 Å, change by between −0.04 and +0.08 Å.", "The following capture's numbers are only for information, and aren't settled, since the energy of one of its two charges isn't. At a charge of 0 the defect can capture a hole from the valence-band top, which frees 3.46 eV. The atoms then move, by 1.0 amu^½ Å in mass-weighted distance, and give 0.52 eV to phonons, so the emission peaks at 2.94 eV. Of that relaxation, 0.33 eV is the correction for the cell's size, mostly for the ions' polarisation beyond it. The motion and its forces are only those within the cell. By the forces that set off that motion, the phonons' mean energy is 78 meV, and so the Huang–Rhys factor is 6.7. That makes the band 0.48 eV wide at half its height in the cold, and 0.50 eV at 300 K. The two states' parabolas cross 4.1 eV up, which is the classical barrier to capture without light. Any error in HSE06's gap passes into these energies.", "At a charge of −1 the extra electrons spread widely from each of the search's usual starting structures that settled in PBEsol, whose conduction band lies too low. So four distorted starting structures were relaxed again at a k-point where that band lies 0.16 eV higher. None gave a settled structure with those electrons localised in the gap. A DX centre isn't ruled out.", "The levels on the other site are only for information, and are from r²SCAN's energies in the first supercell, counted from HSE06's valence-band top. On O1 it costs 0.08 eV more in mid-gap, and has (+1/0) at 3.65 eV.", "At a charge of 0 the electron is loosely trapped. In our tests such ones came out up to 1.1 eV deeper than in HSE06, so that charge's energy and levels aren't settled.", "These numbers aren't settled, and are only for information. With the Fermi level at the valence-band top, the formation energy came out at 0.03 eV at a charge of 0. A localised carrier's energy is from an orbital of the distorted cell without it, and moves with its band edge from r²SCAN to HSE06. Counted from the valence-band top, the runs put the level (+1/0) at 3.46 eV.", "F₂ and O₂ are taken as no richer than at 1000 K and 1 bar, and all else is at 0 K. With the Fermi level less than 3.43 eV above the valence-band top its energy is below zero, so it would form until it had pushed the Fermi level back."]}, "run_times": {"this_property": ["Our DFT code, r²SCAN single point, 5 runs: from 5 s (5 atoms, 128 k-points) to 65 s (60 atoms, 1 k-point) on 4 vCPUs, summing to 3.1 min.", "Our DFT code, HSE06 single point with band energies (5 atoms, 128 k-points, bands at 1 k-point): 14 s on 16 vCPUs (AMD EPYC).", "Our DFT code, r²SCAN single point with band energies, 2 runs (5 atoms, 250 k-points): 5 s (bands at 4 k-points) and 5 s (bands at 22 k-points) on 4 vCPUs (AMD EPYC).", "Our DFT code, r²SCAN DFPT Γ-point phonons, permittivity and Born charges with their ground state (5 atoms, 128 k-points, further k-points of its own for the field's response): 18 s on 4 vCPUs (AMD EPYC).", "pydefect, finite-size charge corrections, 31 runs: 2 to 4 s each on 4 vCPUs (AMD EPYC), summing to 96 s.", "Its runs, timed or not, include those on the perfect crystal, and any on an element, but not those behind its hull of competing phases."]}}